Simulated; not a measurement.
{"formula": "Cs4YbSn3Se9", "space_group": "R3", "property": "Bader charges", "method": {"name": "r²SCAN+rVV10, with Bader's analysis of the density", "program": "our DFT code", "known_error": "In our tests on over 100 crystals, our DFT code's and VASP's mean charges of an element differed by 0.01 e in the median, and by about 0.3 e at most, in perchlorates, where our DFT code's match a calculation with all the electrons."}, "notes": ["Sites are numbered by element in the order of the structure's list, and are given only where an element's atoms differ by 0.05 e or more.", "A Bader charge is not an oxidation state: in a salt it's usually smaller, and in an alloy it also counts how the atoms share the space.", "Our own script averages the atoms' charges, and gives any maximum of the density on a bond between two like atoms of a non-metal or metalloid to those atoms.", "The values leave out spin–orbit coupling.", "The remaining notes are on the crystal's structure and ground state.", "r²SCAN binds trivalent Yb too weakly, by about 0.6 eV for each Yb atom beyond its usual error, and divalent YbCl₂ by 0.4, in our tests against measurement.", "r²SCAN puts ytterbium's filled 4f states too high, so the real gap may be much wider than r²SCAN's.", "The ground state's two gaps alone don't show whether spin–orbit coupling has inverted the bands.", "With spin–orbit coupling a gap in r²SCAN+rVV10 is usually too narrow, unless the bands are inverted, so it needn't be nearer the real one than the gap without."], "structure": {"cell": {"a": 14.281, "c": 9.681}, "sites": [["Cs", "3a", 0, 0, 0], ["Cs", "9b", 0.0002, 0.4372, 0.3169], ["Yb", "3a", 0, 0, 0.4668], ["Sn", "9b", 0.0185, 0.5769, 0.9144], ["Se", "9b", 0.0369, 0.5966, 0.6499], ["Se", "9b", 0.0307, 0.1847, 0.3029], ["Se", "9b", 0.168, 0.1154, 0.6752]], "relaxed_in": "r²SCAN+rVV10", "starting_structure": "a guess, made by putting other elements into another crystal's structure, and relaxing or resizing it with learned potentials"}, "values": {"mean_charges_e": {"Cs": 0.8, "Yb": 1.59, "Sn": 1.23, "Se": -0.94}, "charges_of_unlike_sites_e": {"Se1": -0.82, "Se2": -1.0, "Se3": -0.99}, "mean_basin_volumes_Å3": {"Cs": 38.0, "Yb": 17.1, "Sn": 21.3, "Se": 37.4}}, "ground_state": {"method": "r²SCAN+rVV10", "program": "our DFT code", "energy_above_hull_meV_per_atom": 0, "magnetic_order": "none"}, "run_times": {"this_property": ["Our DFT code, r²SCAN+rVV10 single point with Bader charges (17 atoms, 80 k-points): 92 s on 16 vCPUs (Intel Xeon)."]}}